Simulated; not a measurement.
{"formula": "AgAuF6", "space_group": "P312", "property": "refractive index and optical absorption", "method": {"name": "r²SCAN by independent particles, moved to HSE06's gap, without excitons, local fields, phonons or spin–orbit coupling", "program": "dft", "known_error": "In our tests on 54 crystals with direct gaps over 1.2 eV, it missed the refractive index measured below the gap by 3% on average, while Abbe numbers were about a quarter too high, and absorption near the edge was often only half the measured."}, "notes": ["If p, d or f levels of Au form a band edge, spin–orbit coupling mixes them, which can brighten a weak or forbidden transition, though not one that parity forbids.", "The onsets share the error of HSE06's gap. In our one test on a compound with trivalent Cu, Ag or Au, the mixed-valent AgO, HSE06's gap was a few tenths of an eV narrower than the measured one, though it often overstates other metals' gaps between d levels.", "Coordinates of k are in the reciprocal axes of the conventional cell.", "The remaining notes are on the crystal's structure and ground state.", "r²SCAN puts Cu's and Ag's filled d levels too high, so such a compound's gap is typically 1 to 2 eV too narrow, and can close."], "values": {"refractive_index_at_long_wavelengths": 2.82, "electronic_permittivity": 7.93, "refractive_index_at_589_nm": 2.6, "refractive_index_at_589_nm_by_polarisation": {"across c": 2.79, "along c": 2.47}, "birefringence_at_long_wavelengths": 0.454, "birefringence_at_589_nm": 0.316, "abbe_number": null, "onset_of_direct_absorption_at_1_per_μm_eV": 1.54, "onset_above_band_gap_eV": 0.06, "onset_of_direct_absorption_at_10_per_μm_eV": 1.67, "direct_absorption_at_589_nm_per_μm": 67, "efficiency_of_an_ideal_solar_cell_0.5_μm_thick_by_direct_absorption_percent": 29.7}, "structure": {"cell": {"a": 5.133, "c": 5.146}, "sites": [["Ag", "1a", 0, 0, 0], ["Au", "1d", "1/3", "2/3", 0.5], ["F", "6l", 0.0303, 0.3598, 0.2741]], "relaxed_in": "r²SCAN", "starting_structure": "a calculated one from the Alexandria database"}, "ground_state": {"method": "r²SCAN", "program": "dft", "energy_above_hull_meV_per_atom": 0, "magnetic_order": "none"}, "notes_on_the_results": {"notes": ["Every transition is moved up by 0.69 eV, which makes the least direct gap 1.54 eV, as in HSE06. The band gap in HSE06 is 1.48 eV, and without phonons nothing is absorbed between the two.", "The transition across r²SCAN's least direct gap, at a point near k = (0.33, 0.33, 0.27), is weak: its Kane energy 2|p|²/m is 0.23 eV, as a mean over polarisations (0.34 across c and 0.00 along c). No transition at that point up to 3.0 eV higher has a mean Kane energy of 1 eV.", "The polarisations' onsets lie close together: their spread, from where one reaches 1 per μm to where all do, is 0.07 eV.", "Up to 9 eV, the mean ε₂, smoothed by 0.1 eV, has peaks of 24 at 1.9 eV, 1.4 at 4.0 eV, 1.7 at 5.0 eV and 5.6 at 6.6 eV.", "Light of 589 nm lies above the direct gap, so the index there is the real part of a complex one, which we haven't tested and which can change fast with the wavelength. The mean index doesn't rise from 656 nm to 486, where it is 4.27 and 0.91, so it has no Abbe number.", "Sunlight (AM1.5G) offers 29.6 mA/cm² above the band gap of 1.48 eV, of which a film 500 nm thick on a mirror, with no reflection at its front, absorbs 27.3 by direct transitions. With only the radiative loss of a perfect absorber with that gap, a film's efficiency would be 29.7%.", "In hindsight, the test on AgO probably shows no error of HSE06's."]}, "run_times": {"this_property": ["HSE06 single point with band energies (8 atoms, 162 k-points, bands at 8 k-points): 30 s on 16 vCPUs (AMD EPYC).", "r²SCAN single point with independent-particle optics (8 atoms, 7×7×7 k-mesh, 66 bands, k·p interpolation between the k-points): 38 s on 4 vCPUs (AMD EPYC).", "r²SCAN single point with independent-particle optics (8 atoms, 7×7×7 k-mesh, 1 k-point for the optics, 12 empty bands): 17 s on 4 vCPUs (AMD EPYC).", "Together these used 12 vCPU-minutes."]}}